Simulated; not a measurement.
{"material": "A free film of monoclinic (P2₁/c) ZrO2 with (001) faces, 6 layers of cations thick, in a 2×1 cell, at its crystal's own lattice, bare", "series": ["A free film of monoclinic (P2₁/c) ZrO2 with (001) faces, 6 layers of cations thick, at its crystal's own lattice, bare. What changes is the cell, in which a larger one allows more reconstructions.", "A free film of a compound in the phase monoclinic (P2₁/c) with (001) faces, 6 layers of cations thick, in a 2×1 cell, at its crystal's own lattice, bare. What changes is the compound."], "method": "Plane-wave PAW DFT in VASP 6.6.1, with static nuclei and a 600 eV cutoff, on a neutral periodic film of Zr24O48 with 14 Å of vacuum and a dipole correction. It was cut from the crystal's r²SCAN+rVV10 structure (indexed on a cell of 5.130, 5.234 and 5.291 Å at 90.0°, 99.1° and 90.0°), with a face of 10.259 × 5.234 Å at 90.0°. Energies are on a 1×2 k-mesh that is shifted off Γ. Levels are on a 1×2 one with Γ, which can miss a band's edge, and so are HSE06's energies, as differences from r²SCAN+rVV10's. One-shot HSE06 is HSE06's energy and levels on r²SCAN+rVV10's orbitals, without self-consistency. There is no vibrational energy, substrate or electrode. The learned potential PET-MAD, with an electrostatic term of ours, relaxed 722 arrangements of a face on 2 cuts of the crystal, with the inside held, and then 55 whole films. It also relaxed 1 start made from the forms that like films take at another thickness or strain, in a smaller cell or in a like compound. With steps from PET-MAD, r²SCAN+rVV10 relaxed 3 structures, and this is the lowest that keeps the phase. The others ended +0.08 and +0.11 eV from it. No larger cell was searched, and no other phase unless this film or a like one fell into it. Every atom was free, with no symmetry. The other functionals' values are single points on that structure and on its crystal's. By our own marks, a film keeps its phase if at most a twentieth of its middle layers' bonds break, as few are new, and as vectors they lie within 0.42 Å of the crystal's on average. A bond that moves by over 1.2 Å counts as broken.", "known_errors": ["r²SCAN+rVV10's bare surface energies, as means over Wulff shapes, against 17 measured on oxides, nearly all by calorimetry on powders: 28% off on average (our mark is 25%), and 7 are too large in size; the changes between them are 79% off (mark 50%), and 37 of 49 go the right way. This missed our marks. The measurements disagree too: monoclinic ZrO2 has 3.45 J/m² by its heat of solution (Radha et al., 2009), and 1.93 by that of adsorbing water (Drazin and Castro, 2015).", "r²SCAN+rVV10's shifts of the outer atoms, against 18 from diffraction on TiO2, Al2O3, MgO and ZnO: 64% off on average (our mark is 40%), and 12 are too large in size; 16 of 18 have the right sign. This missed our marks.", "The crystals' ionisation energies in HSE06, one-shot or self-consistent, against 9 from photoemission on oxides and GaN: 7% off on average (our mark is 10%), and 3 are too large in size; the changes between them are 71% off (mark 50%), and 24 of 27 go the right way. This missed our marks.", "A search with twice the effort, from another seed, found a lower form, by over 0.02 J/m², in 0 of 40 bare films that keep their phase. The largest gain was 0.00 J/m², or 0% of their mean surface energy.", "The records give the forms so found, but a film with no such start may have missed as much.", "In PBEsol, Quantum ESPRESSO's energies for each area differ from VASP's by 1.1% on average, in 82 of our bare films.", "On average over the 319 of our bare ZrO2 films that had both, one-shot HSE06 differs from self-consistent HSE06 by 0.2% in the energy for each area, +0.05 eV (+0.6%) in the ionisation energy and +0.12 eV (+2.4%) in the gap."], "thickness_at_the_crystal's_density_nm": 1.57, "r²SCAN+rVV10_phase": "Of the 84 bonds that its middle has as cut, it has broken 0, and it has made 0 new. As vectors they lie 0.24 Å from the crystal's. The coordination there is 6.6. So it keeps its phase.", "energies": {"about": "The film's energy over that of its crystal, for the area of its two faces, so it's their mean.", "surface_energy_J_per_m2": {"r²SCAN+rVV10": 1.809, "r²SCAN": 1.565, "PBEsol": 1.493, "LDA": 1.777, "one-shot HSE06": 1.436, "HSE06": 1.435, "spread_as_percent_of_the_main_value": 21}, "the_compound's_usual_phase": "monoclinic (P2₁/c)", "the_film's_energy_over_that_phase's_crystal_meV_per_cation": {"r²SCAN+rVV10": 505.1, "r²SCAN": 437.0, "PBEsol": 416.9, "LDA": 496.3, "one-shot HSE06": 401.1, "HSE06": 400.7}}, "r²SCAN+rVV10_stress": {"about": "The film's stress beyond its crystal's, as the mean of its two faces. It's positive where a face would shrink, and x is along the cell's first axis.", "surface_stress_N_per_m": {"xx": 0.05, "yy": 3.32, "xy": -0.16}}, "levels_eV": {"the_top's_vacuum_over_the_bottom's": {"r²SCAN+rVV10": 0.0, "r²SCAN": 0.0, "PBEsol": 0.0, "LDA": 0.0, "HSE06": 0.0}, "about_the_edges": "Against the vacuum beside each face. The film's own edges are its last filled and first empty levels, wherever in the film they lie. The crystal's edges are those of the bulk, placed by the mean potential at the middle layers' cations, so they leave out surface states and confinement.", "the_film's_own_edges": {"r²SCAN+rVV10": {"top": {"ionisation_energy": 8.11, "electron_affinity": 3.84}, "bottom": {"ionisation_energy": 8.11, "electron_affinity": 3.84}, "gap": 4.27}, "one-shot HSE06": {"top": {"ionisation_energy": 8.86, "electron_affinity": 3.36}, "bottom": {"ionisation_energy": 8.87, "electron_affinity": 3.37}, "gap": 5.5}, "HSE06": {"top": {"ionisation_energy": 8.86, "electron_affinity": 3.49}, "bottom": {"ionisation_energy": 8.86, "electron_affinity": 3.49}, "gap": 5.37}}, "the_crystal's_edges": {"r²SCAN+rVV10": {"top": {"ionisation_energy": 8.3, "electron_affinity": 4.16}, "bottom": {"ionisation_energy": 8.3, "electron_affinity": 4.16}, "gap": 4.14}, "one-shot HSE06": {"top": {"ionisation_energy": 9.03, "electron_affinity": 3.72}, "bottom": {"ionisation_energy": 9.04, "electron_affinity": 3.72}, "gap": 5.31}, "HSE06": {"top": {"ionisation_energy": 9.07, "electron_affinity": 3.85}, "bottom": {"ionisation_energy": 9.07, "electron_affinity": 3.85}, "gap": 5.22}}}, "r²SCAN+rVV10_structure": {"about": "Coordinations are Hoppe's effective ones, with their weighted bond lengths. An anion's charge is Bader's, with its hydrogens'. A face's anions are those down to 1.2 Å under its outer layer of cations.", "space_group_within_0.05_A": "P-1", "its_cut_leaves_two_like_faces": true, "the_crystal": {"coordination": 6.7, "bond_A": 2.143, "bader_charge_e": 2.67, "anions": ["8 O on 3 cations at 2.10 Å, -1.31 e", "8 O on 4 cations at 2.21 Å, -1.36 e"]}, "layers_of_cations_from_the_top": {"coordination": [4.8, 6.5, 6.6, 6.6, 6.5, 4.8], "bond_A": [2.053, 2.14, 2.145, 2.145, 2.141, 2.053], "bader_charge_e": [2.59, 2.67, 2.67, 2.67, 2.67, 2.59]}, "spacings_between_them_A": [2.576, 2.649, 2.648, 2.649, 2.575], "their_changes_from_the_crystal's_percent": [-1.4, 1.4, 1.4, 1.4, -1.4], "each_face's_anions_and_any_foreign_ones_inside": {"top": ["4 O on 2 cations at 1.97 Å, -1.23 e", "2 O on 3 cations at 2.13 Å, -1.34 e", "1 O on 4 cations at 2.24 Å, -1.38 e"], "bottom": ["4 O on 2 cations at 1.97 Å, -1.23 e", "2 O on 3 cations at 2.13 Å, -1.34 e", "1 O on 4 cations at 2.24 Å, -1.38 e"]}, "cell_A": [[10.259, 0.0, 0.0], [0.0, 5.234, 0.0], [0.0, 0.0, 29.3]], "fractional_positions": {"O": "0.6985 0.7141 0.7611; 0.9276 0.1673 0.7606; 0.2071 0.1599 0.7595; 0.4954 0.2182 0.7545; 0.9466 0.6602 0.7069; 0.4404 0.7150 0.7049; 0.7225 0.2334 0.6882; 0.2184 0.3071 0.6776; 0.2228 0.8168 0.6732; 0.7100 0.7391 0.6697; 0.9781 0.2094 0.6676; 0.4765 0.2631 0.6635; 0.9784 0.7742 0.6131; 0.4775 0.7936 0.6116; 0.7760 0.2476 0.5974; 0.2782 0.2588 0.5926; 0.2386 0.7521 0.5843; 0.7411 0.7444 0.5830; 0.0354 0.2151 0.5704; 0.5430 0.2072 0.5696; 0.0152 0.7046 0.5220; 0.5155 0.7041 0.5214; 0.8176 0.2449 0.5066; 0.3194 0.2455 0.5043; 0.2797 0.7525 0.4957; 0.7814 0.7535 0.4933; 0.0836 0.2941 0.4785; 0.5838 0.2937 0.4779; 0.0561 0.7910 0.4303; 0.5636 0.7832 0.4295; 0.8579 0.2541 0.4170; 0.3604 0.2461 0.4156; 0.3208 0.7395 0.4073; 0.8230 0.7510 0.4025; 0.1216 0.2046 0.3884; 0.6205 0.2243 0.3868; 0.1224 0.7350 0.3364; 0.6209 0.7892 0.3323; 0.8888 0.2593 0.3303; 0.3761 0.1814 0.3266; 0.3806 0.6912 0.3223; 0.8764 0.7649 0.3118; 0.1583 0.2830 0.2950; 0.6520 0.3381 0.2931; 0.1034 0.7800 0.2455; 0.3916 0.8376 0.2404; 0.6712 0.8309 0.2393; 0.9000 0.2841 0.2389", "Zr": "0.0629 0.3479 0.7274; 0.8152 0.9313 0.7262; 0.5901 0.4847 0.7223; 0.3500 0.0682 0.7179; 0.8585 0.5176 0.6423; 0.3434 0.5578 0.6418; 0.6241 0.0407 0.6302; 0.1292 0.0432 0.6279; 0.8887 0.9530 0.5518; 0.3904 0.9619 0.5514; 0.6682 0.4590 0.5390; 0.1682 0.4573 0.5384; 0.4308 0.5409 0.4615; 0.9309 0.5393 0.4609; 0.2088 0.0361 0.4486; 0.7103 0.0454 0.4482; 0.4698 0.9553 0.3721; 0.9750 0.9576 0.3697; 0.2556 0.4404 0.3581; 0.7405 0.4809 0.3577; 0.2489 0.9298 0.2820; 0.0087 0.5135 0.2777; 0.7834 0.0668 0.2738; 0.5359 0.6502 0.2725"}}, "run_times": ["a crystal's r²SCAN+rVV10 relaxation in VASP, with steps from PET-MAD, 10 runs (12 to 24 atoms): 274 to 1,537 s each on 16 vCPUs (AMD EPYC, Intel Xeon).", "a search of the faces with the learned potential PET-MAD, 5 runs (36 to 72 atoms): 185 to 394 s each on 16 vCPUs (AMD EPYC, Intel Xeon).", "a film's r²SCAN+rVV10 relaxation in VASP, with steps from PET-MAD, 4 runs (36 to 72 atoms): 556 to 906 s each on 16 vCPUs (AMD EPYC, Intel Xeon).", "relaxations with the learned potential PET-MAD, 3 runs (36 to 72 atoms): 30 to 41 s each on 8 vCPUs (AMD EPYC, Intel Xeon).", "a film's single points in VASP, in r²SCAN+rVV10, r²SCAN, PBEsol and the LDA, with Bader's charges by critic2 (72 atoms): 1,957 s on 16 vCPUs (AMD EPYC).", "a film's one-shot HSE06 single point in VASP, after one in r²SCAN+rVV10 (72 atoms): 1,239 s on 16 vCPUs (AMD EPYC).", "a film's HSE06 single point in VASP, after one in r²SCAN+rVV10 (72 atoms): 3,098 s on 32 vCPUs (Intel Xeon).", "a crystal's single points in VASP, in r²SCAN+rVV10, r²SCAN, PBEsol and the LDA, with Bader's charges by critic2 (24 atoms): 558 s on 8 vCPUs (AMD EPYC).", "a crystal's one-shot HSE06 single point in VASP, after one in r²SCAN+rVV10 (24 atoms): 138 s on 16 vCPUs (AMD EPYC).", "a crystal's HSE06 single point in VASP, after one in r²SCAN+rVV10, 2 runs (12 to 24 atoms): 962 to 1,148 s each on 32 vCPUs (AMD EPYC).", "a crystal's single points in VASP, in r²SCAN+rVV10, r²SCAN, PBEsol and the LDA, with Bader's charges by critic2 (12 atoms): 179 s on 16 vCPUs (AMD EPYC).", "a crystal's one-shot HSE06 single point in VASP, after one in r²SCAN+rVV10 (12 atoms): 197 s on 8 vCPUs (AMD EPYC).", "a crystal's r²SCAN+rVV10 relaxation in VASP, with steps from PET-MAD, 2 runs (12 atoms): 330 to 446 s each on 8 vCPUs (Intel Xeon)."]}